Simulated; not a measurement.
{"formula": "NbOF3", "space_group": "Cmcm", "property": "Seebeck coefficient against doping and temperature", "of": {"carriers": "holes"}, "method": {"name": "Boltzmann equation at a constant relaxation time, on r²SCAN's bands with spin–orbit coupling and without rVV10", "program": "The DFT code and BoltzTraP2 26.3.1", "known_error": "In our only tests with gaps over 1 eV in r²SCAN, on three oxides and TiCoSb, whose gaps reach 2.2 eV, it fell short of all 14 measured coefficients, typically by a third."}, "notes": ["BoltzTraP2 interpolated the bands from 351 k-points that symmetry leaves distinct, and misses further points near the edges by about 1 meV.", "Each mass is that of one parabolic band with as many holes and the same conductivity or Seebeck coefficient.", "While one sign of carrier conducts, the coefficient depends on how the relaxation time changes with energy, and not on its length. The second set of values has scattering in proportion to the density of states, which in doped crystals missed measurements by more, nearly always falling short, and sometimes had the wrong sign.", "The highest power factor is sought among the dopings of 10¹⁷ to 10²¹ per cm³ that give the coefficient the carriers' own sign, and leave the Fermi level within 0.5 eV of the gap.", "Doping only moves the Fermi level in the static crystal's bands, which is crude at 10²¹ per cm³. Phonon drag and polarons are left out, and whether the crystal can be so doped or so heated isn't calculated.", "The remaining notes are on the crystal's structure and ground state.", "In a wide-gap oxide of Ti, V, Nb, Ta, Mo or W, the gap in r²SCAN+rVV10 is typically 0 to 15% below the measured edge of absorption, by our tests."], "caution": "Some of these results are doubtful; see the notes after them.", "structure": {"cell": {"a": 8.184, "b": 5.575, "c": 5.615}, "sites": [["Nb", "4c", 0, 0.2236, 0.25], ["O", "4a", 0, 0, 0], ["F", "4b", 0, 0.5, 0], ["F", "8g", 0.224, 0.2902, 0.25]], "relaxed_in": "r²SCAN+rVV10", "starting_structure": "a calculated one from the Open Quantum Materials Database"}, "values": {"net_doping_per_cm3": [1e+18, 1e+19, 1e+20, 1e+21], "seebeck_coefficient_microvolt_per_K": {"300 K": [655, 457, 263, 90], "600 K": [732, 533, 336, 146], "900 K": [768, 570, 372, 175]}, "seebeck_coefficient_with_scattering_by_density_of_states_microvolt_per_K": {"300 K": [594, 398, 214, 69], "600 K": [698, 500, 304, 128], "900 K": [748, 550, 352, 165]}, "seebeck_coefficient_by_axis_microvolt_per_K": {"a": {"300 K": [560, 362, 167, 38], "600 K": [668, 472, 279, 153], "900 K": [849, 652, 462, 335]}, "b": {"300 K": [644, 446, 251, 68], "600 K": [701, 502, 304, 104], "900 K": [728, 530, 331, 130]}, "c": {"300 K": [658, 460, 266, 93], "600 K": [737, 539, 341, 151], "900 K": [773, 575, 376, 180]}}, "conductivity_over_relaxation_time_1e18_per_ohm_m_s": {"300 K": [0.02, 0.2, 2.0, 18], "600 K": [0.018, 0.18, 1.8, 17], "900 K": [0.016, 0.16, 1.6, 15]}, "conductivity_over_relaxation_time_by_axis_1e18_per_ohm_m_s": {"a": {"300 K": [0.00052, 0.0051, 0.042, 0.12], "600 K": [0.00023, 0.0023, 0.021, 0.13], "900 K": [0.00021, 0.0021, 0.021, 0.2]}, "b": {"300 K": [0.0099, 0.098, 0.96, 7.8], "600 K": [0.0076, 0.076, 0.75, 6.1], "900 K": [0.0059, 0.059, 0.58, 4.8]}, "c": {"300 K": [0.049, 0.49, 4.9, 46], "600 K": [0.046, 0.46, 4.6, 44], "900 K": [0.043, 0.43, 4.3, 42]}}, "fermi_level_below_the_valence_band_top_eV": {"300 K": [-0.13, -0.07, -0.01, 0.1], "600 K": [-0.32, -0.2, -0.07, 0.08], "900 K": [-0.52, -0.34, -0.16, 0.05]}, "conductivity_mass_in_electron_masses": {"300 K": [1.4, 1.4, 1.4, 1.6], "600 K": [1.6, 1.6, 1.6, 1.7], "900 K": [1.7, 1.7, 1.7, 1.8]}, "seebeck_mass_in_electron_masses": {"300 K": [3.5, 3.5, 3.5, 3.2], "600 K": [3.2, 3.2, 3.1, 2.9], "900 K": [2.8, 2.8, 2.8, 2.6]}, "highest_power_factor_over_relaxation_time_1e10_W_per_m_K2_s": {"300 K": 18, "600 K": 36, "900 K": 48}, "doping_at_that_power_factor_per_cm3": {"300 K": 4e+20, "600 K": 8e+20, "900 K": 1e+21}, "seebeck_coefficient_at_that_power_factor_microvolt_per_K": {"300 K": 157, "600 K": 167, "900 K": 179}, "gap_of_these_bands_eV": 3.05}, "ground_state": {"method": "r²SCAN+rVV10", "program": "dft", "energy_above_hull_meV_per_atom": 0, "magnetic_order": "none"}, "notes_on_the_results": {"notes": ["The bands have a gap of 3.05 eV, against a gap of 3.06 eV without spin–orbit coupling.", "Within 0.3 eV of their top, the valence bands have maxima at the zone-boundary point k = (1, 0, 0) (one valley). Here k is in the reciprocal axes of the conventional cell. Valleys with a barrier of under 15 meV between them count as one.", "The values without an axis are for grains of all orientations side by side. It can conduct under 5% as well along a as it does at best, so the coefficient there is of little use."]}, "run_times": {"this_property": ["r²SCAN single point, 2 runs (10 atoms): 5 s (72 k-points) and 8 s (300 k-points) on 4 vCPUs (AMD EPYC).", "r²SCAN single point with band energies, 2 runs (10 atoms, 72 k-points): 7 s (bands at 4 k-points) and 9 s (bands at 92 k-points) on 4 vCPUs (AMD EPYC).", "r²SCAN+SOC single point with band energies, 3 runs (10 atoms, 72 k-points): from 9 s (bands at 60 k-points) to 19 s (bands at 177 k-points) on 16 vCPUs (AMD EPYC), summing to 43 s.", "BoltzTraP2, band interpolation and Boltzmann transport (10 atoms, 7 bands, 351 irreducible k-points): 5 s on 4 vCPUs (Intel Xeon).", "BoltzTraP2, band interpolation and search for valleys (10 atoms, 7 bands, 351 irreducible k-points): 3 s on 4 vCPUs (Intel Xeon).", "Together these used 14 vCPU-minutes."]}}